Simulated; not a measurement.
{"formula": "Ag2Ta4O11", "space_group": "R-3c", "property": "point defect", "of": {"defect": "interstitial H"}, "method": {"name": "HSE06 supercell at one k-point, with the atoms held where r²SCAN left them after a search in PBEsol, and corrected for its size", "program": "VASP 6.6.1, with our DFT code for the band gap and the permittivities, and pydefect 0.10.1 for the correction", "known_error": "Hydrogen's levels were 0.09 eV from measured ones on average in eight semiconductors, though in wide gaps it came out deep where a shallow state is also seen."}, "notes": ["Charges from +1 to −1 were calculated, in a supercell of 102 atoms whose images lie 10.8 Å apart. There, at one mean-value k-point, away from Γ, VASP relaxed twelve defect structures with PBEsol, and then, with r²SCAN, the best at each charge that the defect held. A relaxation stops, often at its first step in the second functional, once it is predicted to gain under 4 meV more in the first or 8 meV in the second, and that gain is counted. One that runs out of steps may have up to 50 meV left. The size correction (after Kumagai and Oba) uses a static permittivity of 59 to 107 by axis.", "Only its likeliest places were calculated, so a lower one may have been missed. Only the nearest neighbours are listed, so longer bonds may be left out.", "In such a compound of Ta, HSE06's gap may be too wide as well as too narrow, and the levels' depths err with it.", "The remaining notes are on the crystal's structure and ground state.", "r²SCAN puts Cu's and Ag's filled d levels too high, so such a compound's gap is typically 0.8 to 1.5 eV too narrow, and can close."], "values": {"host_band_gap_eV": 4.13, "stable_charges": [1, -1], "transition_levels": [{"charges": "+1/-1", "above_valence_band_eV": 3.42, "below_conduction_band_eV": 0.71}]}, "structure": {"cell": {"a": 6.213, "c": 36.957}, "sites": [["Ag", "12c", 0, 0, 0.1707], ["Ta", "6b", 0, 0, 0], ["Ta", "18e", 0.3635, 0, 0.25], ["O", "12c", 0, 0, 0.0932], ["O", "18e", 0.752, 0, 0.25], ["O", "36f", 0.0347, 0.2768, 0.531]], "relaxed_in": "r²SCAN", "starting_structure": "a calculated one from the Materials Project"}, "ground_state": {"method": "r²SCAN", "program": "our DFT code", "energy_above_hull_meV_per_atom": 0, "magnetic_order": "none"}, "notes_on_the_results": {"notes": ["VASP then ran HSE06 on four of the defect's structures and on the perfect cell, with the atoms held. Those are the states that were stable in r²SCAN or might become so, and the hybrid hasn't tested any other charge. The valence-band top is the perfect cell's highest level, moved by r²SCAN's step from its k-point to the true top, and the gap of 4.1 eV is HSE06's by our DFT code. These values leave out spin–orbit coupling, which narrows the ground state's gap by 0.04 eV.", "As the Fermi level rises through the gap, the defect's charge goes from +1 to −1. (+1/−1) lies 3.42 eV above the valence-band top and 0.71 eV below the conduction-band bottom. It takes more than one electron at once (negative U), and there the charge 0 lies 0.71 eV higher by a hydrogen-like estimate.", "Counting from the valence-band top, the study from r²SCAN's energies, in the same gap, has (+1/−1) at 3.26 eV.", "At a charge of +1, it has 1 O at 0.98 Å, and one Ag atom has moved 0.7 Å away from it. At a charge of −1, it has 1 Ag at 1.75 Å and 1 Ta at 1.84 Å."]}, "run_times": {"this_property": ["Our DFT code, r²SCAN single point (34 atoms, 32 k-points): 22 s on 4 vCPUs (Intel Xeon Platinum 8259CL).", "Our DFT code, HSE06 single point with band energies (34 atoms, 32 k-points, bands at 2 k-points): 96 s on 16 vCPUs (AMD EPYC).", "Our DFT code, r²SCAN single point with band energies (34 atoms, 50 k-points, bands at 4 k-points): 31 s on 4 vCPUs (Intel Xeon Platinum 8124M).", "Our DFT code, r²SCAN DFPT Γ-point phonons, permittivity and Born charges with their ground state (34 atoms, 49 k-points, further k-points of its own for the field's response): 2.8 min on 16 vCPUs (AMD EPYC).", "pydefect, finite-size charge corrections, 20 runs: 2 to 6 s each on 4 vCPUs (AMD EPYC), summing to 50 s.", "Its runs, timed or not, include those on the perfect crystal, and the semilocal search for the defect's structures."]}}